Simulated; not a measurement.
{"formula": "Mg3MnSe4", "space_group": "Pmn2_1", "property": "phonon spectrum", "method": {"name": "harmonic phonons by finite displacements in r²SCAN+rVV10", "program": "The DFT code for the forces and phonopy 4.13 for the interpolation, with our own scripts for the force constants and sums", "known_error": "In our tests of r²SCAN on magnetic insulators, mostly with a U, the highest optical frequency at Γ, without any longitudinal shift, was typically 1% from the measured one and at worst 35% (17 crystals), and the entropy, which lacks the spins' part, up to 22% too low (4)."}, "notes": ["The force constants are from frozen waves at 8 distinct wavevectors, on a superlattice that is at least 13 Å across.", "Its magnetic state has less symmetry than its space group, as has any distortion that comes with it, which can split modes, and where it makes two kinds of one named point, the softer is listed.", "The LO–TO splitting is from Born charges and ε∞ found by perturbation theory with PBEsol+U, on the crystal as relaxed in PBEsol+U, with a U of 3.9 eV on Mn, so the longitudinal modes and the highest frequency are less sure than the rest.", "The optical frequencies at Γ are without the shift of the longitudinal modes.", "The sums over the modes are given whether or not the crystal survives to each temperature, and leave out anharmonicity, thermal expansion and the spins' part.", "An instability between the calculated wavevectors could be missed, as could a weak one to a uniform strain.", "The Debye temperature is that of a Debye spectrum with the same mean frequency, and can lie far from the usual one, which rests on the sound waves.", "The dispersion's lines are in the reciprocal axes of the conventional cell, and run from Γ up to the wave that doubles the primitive cell. A point with * is interpolated, which is least sure for the lowest branches, and can make a real mode imaginary. At ζ = 0 the longitudinal modes have their shift for that direction. The moments make some equivalent directions unlike. Each line is only one of those, and its indices don't say which.", "Wavevectors q are in the reciprocal axes of the conventional cell.", "The remaining notes are on the crystal's structure and ground state.", "Without a U, the gap in r²SCAN+rVV10 of a compound with moments on an open d shell can be several times too narrow.", "r²SCAN+rVV10 can choose the wrong magnetic order, or give one to a crystal that really has none."], "structure": {"cell": {"a": 8.386, "b": 7.261, "c": 6.782}, "sites": [["Mg", "2a", 0, 0.1652, 0], ["Mg", "4b", 0.2504, 0.6671, -0.0004], ["Mn", "2a", 0, 0.8327, 0.4993], ["Se", "2a", 0, 0.1633, 0.6207], ["Se", "2a", 0, 0.8322, 0.1249], ["Se", "4b", 0.2483, 0.6678, 0.6204]], "relaxed_in": "r²SCAN+rVV10", "starting_structure": "a guess, made by putting other elements into another crystal's structure, and relaxing or resizing it with learned potentials"}, "values": {"has_imaginary_modes": false, "highest_frequency_cm-1": 331, "optical_frequencies_at_gamma_cm-1": [51, 54, 55, 72, 75, 78, 78, 81, 82, 95, 98, 102, 104, 105, 135, 136, 147, 160, 162, 166, 168, 212, 213, 215, 215, 216, 220, 268, 268, 268, 270, 270, 274, 274, 276, 277, 277, 279, 280, 284, 289, 290, 290, 296, 306], "highest_longitudinal_frequency_at_gamma_cm-1": 331, "frequencies_at_zone_boundary_cm-1": {"q = (0, 1/2, 0)": [39, 40, 46, 46, 51, 52, 69, 69, 73, 77, 78, 82, 96, 96, 99, 104, 104, 105, 146, 148, 159, 161, 167, 169, 213, 213, 214, 216, 217, 226, 266, 268, 269, 270, 271, 272, 274, 274, 276, 276, 282, 286, 287, 292, 294, 296, 319, 331], "q = (1/2, 0, 0)": [40, 40, 42, 42, 69, 69, 81, 81, 85, 85, 87, 87, 95, 95, 96, 96, 108, 108, 148, 148, 157, 157, 161, 161, 212, 212, 215, 215, 223, 223, 267, 267, 268, 268, 272, 272, 276, 276, 278, 278, 282, 282, 286, 286, 287, 287, 324, 324], "q = (0, 0, 1/2)": [42, 42, 42, 42, 59, 59, 63, 63, 66, 66, 69, 69, 91, 91, 95, 95, 110, 110, 158, 158, 160, 160, 169, 169, 215, 215, 217, 217, 220, 220, 268, 268, 269, 269, 274, 274, 277, 277, 277, 277, 293, 293, 295, 295, 302, 302, 319, 319], "q = (1/2, 1/2, 0)": [57, 57, 59, 59, 59, 59, 62, 62, 79, 79, 85, 85, 105, 105, 106, 106, 116, 116, 121, 121, 160, 160, 163, 163, 211, 211, 215, 215, 223, 223, 266, 266, 269, 269, 270, 270, 274, 274, 277, 277, 282, 282, 286, 286, 299, 299, 321, 321], "q = (0, 1/2, 1/2)": [57, 57, 61, 61, 63, 63, 65, 65, 67, 67, 70, 70, 72, 72, 73, 73, 129, 129, 133, 133, 167, 167, 170, 170, 215, 215, 217, 217, 220, 220, 268, 268, 270, 270, 272, 272, 272, 272, 275, 275, 299, 299, 302, 302, 303, 303, 322, 322], "q = (1/2, 0, 1/2)": [57, 57, 59, 59, 61, 61, 62, 62, 67, 67, 70, 70, 98, 98, 101, 101, 121, 121, 126, 126, 164, 164, 167, 167, 214, 214, 217, 217, 221, 221, 267, 267, 271, 271, 273, 273, 276, 276, 277, 277, 292, 292, 294, 294, 299, 299, 320, 320], "q = (1/2, 1/2, 1/2)": [63, 63, 64, 64, 68, 68, 69, 69, 71, 71, 75, 75, 78, 78, 79, 79, 142, 142, 145, 145, 146, 146, 151, 151, 216, 216, 218, 218, 220, 220, 269, 269, 269, 269, 272, 272, 275, 275, 276, 276, 298, 298, 300, 300, 304, 304, 318, 318]}, "dispersion_cm-1": {"(ζ, 0, 0)": {"ζ = 0": [0, 0, 0, 51, 54, 55, 72, 75, 77, 78, 81, 82, 95, 98, 102, 104, 105, 135, 136, 147, 160, 162, 166, 168, 213, 215, 215, 216, 218, 220, 268, 268, 268, 270, 270, 274, 274, 276, 277, 277, 280, 284, 289, 290, 290, 296, 306, 329], "ζ = 1/4*": [20, 21, 44, 58, 59, 63, 64, 71, 80, 85, 85, 89, 89, 93, 101, 106, 107, 116, 146, 150, 155, 160, 164, 166, 212, 214, 214, 216, 221, 221, 267, 267, 268, 269, 270, 274, 276, 277, 277, 278, 280, 283, 286, 287, 287, 295, 314, 328], "ζ = 1/2": [40, 40, 42, 42, 69, 69, 81, 81, 85, 85, 87, 87, 95, 95, 96, 96, 108, 108, 148, 148, 157, 157, 161, 161, 212, 212, 215, 215, 223, 223, 267, 267, 268, 268, 272, 272, 276, 276, 278, 278, 282, 282, 286, 286, 287, 287, 324, 324]}, "(0, ζ, 0)": {"ζ = 0": [0, 0, 0, 51, 54, 55, 72, 75, 77, 78, 81, 82, 95, 98, 102, 104, 105, 135, 136, 147, 160, 162, 166, 168, 212, 213, 215, 215, 216, 227, 268, 268, 268, 270, 270, 274, 274, 276, 277, 279, 280, 284, 289, 290, 290, 292, 306, 331], "ζ = 1/4*": [22, 23, 49, 52, 60, 64, 66, 67, 75, 75, 76, 80, 85, 89, 99, 106, 108, 131, 141, 143, 163, 164, 164, 168, 212, 213, 214, 216, 216, 226, 267, 268, 268, 270, 270, 272, 274, 276, 277, 278, 283, 285, 286, 290, 293, 295, 313, 331], "ζ = 1/2": [39, 40, 46, 46, 51, 52, 69, 69, 73, 77, 78, 82, 96, 96, 99, 104, 104, 105, 146, 148, 159, 161, 167, 169, 213, 213, 214, 216, 217, 226, 266, 268, 269, 270, 271, 272, 274, 274, 276, 276, 282, 286, 287, 292, 294, 296, 319, 331]}, "(0, 0, ζ)": {"ζ = 0": [0, 0, 0, 51, 54, 55, 72, 75, 77, 78, 81, 82, 95, 98, 102, 104, 105, 135, 136, 147, 160, 162, 166, 168, 212, 215, 215, 216, 219, 220, 268, 268, 270, 270, 274, 274, 276, 277, 277, 279, 280, 284, 289, 289, 290, 296, 306, 324], "ζ = 1/4*": [24, 24, 51, 51, 58, 58, 61, 65, 70, 74, 79, 83, 85, 88, 91, 96, 100, 145, 146, 150, 158, 161, 163, 171, 213, 216, 216, 217, 220, 220, 267, 269, 269, 269, 275, 275, 276, 277, 277, 279, 286, 288, 293, 294, 296, 299, 310, 323], "ζ = 1/2": [42, 42, 42, 42, 59, 59, 63, 63, 66, 66, 69, 69, 91, 91, 95, 95, 110, 110, 158, 158, 160, 160, 169, 169, 215, 215, 217, 217, 220, 220, 268, 268, 269, 269, 274, 274, 277, 277, 277, 277, 293, 293, 295, 295, 302, 302, 319, 319]}}, "density_of_states": {"bin_width_cm-1": 20, "percent_of_modes": [0, 1, 8, 14, 9, 3, 3, 6, 5, 0, 10, 3, 0, 21, 11, 4, 2]}, "mean_frequency_cm-1": 182, "mean_frequency_by_element_cm-1": {"Mg": 248, "Mn": 162, "Se": 136}, "debye_temperature_of_the_mean_frequency_K": 348, "widest_gap_cm-1": 39, "branch_groups": [{"branches": 24, "range_cm-1": [0, 172], "kinetic_energy_percent": {"Se": 76, "Mg": 14, "Mn": 10}}, {"branches": 6, "range_cm-1": [211, 227], "kinetic_energy_percent": {"Mn": 57, "Se": 41}}, {"branches": 18, "range_cm-1": [266, 331], "kinetic_energy_percent": {"Mg": 81, "Se": 18}}], "zero_point_energy_meV_per_atom": 33.8, "vibrational_free_energy_meV_per_atom": {"50 K": 33, "100 K": 29, "200 K": 9, "298 K": -21, "600 K": -155, "1000 K": -392}, "vibrational_entropy_J_per_K_mol_atoms": {"50 K": 4.6, "100 K": 12.1, "200 K": 24.8, "298 K": 33.6, "600 K": 50.4, "1000 K": 62.9}, "isochoric_heat_capacity_J_per_K_mol_atoms": {"50 K": 7.6, "100 K": 14.7, "200 K": 21.1, "298 K": 23.1, "600 K": 24.5, "1000 K": 24.8}, "isochoric_specific_heat_at_298_K_J_per_g_K": 0.416, "mean_on_site_force_constant_N_per_m": {"Mg": 98, "Mn": 103, "Se": 113}, "rms_displacement_along_one_axis_at_298_K_Å": {"Mg": 0.127, "Mn": 0.127, "Se": 0.118}, "rms_displacement_along_one_axis_at_0_K_Å": {"Mg": 0.061, "Mn": 0.052, "Se": 0.047}, "rms_displacement_by_axis_at_298_K_Å": {"Mg": {"a": 0.125, "b": 0.126, "c": 0.131}, "Mn": {"a": 0.125, "b": 0.125, "c": 0.131}, "Se": {"a": 0.117, "b": 0.117, "c": 0.12}}}, "ground_state": {"method": "r²SCAN+rVV10", "program": "dft", "energy_above_hull_meV_per_atom": 29, "magnetic_order": "antiferromagnetic"}, "notes_on_the_results": {"notes": ["The zone's boundary is listed only where a wave doubles the cell. The softest mode there has 69% of its kinetic energy on Se, 17% on Mn and 14% on Mg, and moves the atoms mostly along a.", "The forces are those of its calculated antiferromagnetic order at 0 K."]}, "run_times": {"this_property": ["r²SCAN+rVV10 single point, 221 runs (spin-polarised): from 16 s (32 atoms, 16 k-points) to 99 s (64 atoms, 2×2×2 k-mesh) on 16 vCPUs, summing to 2.6 h.", "PBEsol+U single point, 2 runs (32 atoms, spin-polarised): 17 s (16 k-points) and 46 s (54 k-points) on 16 vCPUs (AMD EPYC).", "PBEsol+U relaxation (32 atoms, 16 k-points, spin-polarised, 4 steps): 26 s on 16 vCPUs (AMD EPYC).", "PBEsol+U single point with band energies, 3 runs (32 atoms, 54 k-points, spin-polarised): from 48 s (bands at 6 k-points) to 2.6 min (bands at 59 k-points) on 16 vCPUs (AMD EPYC), summing to 4.4 min.", "PBEsol+U DFPT permittivity and Born charges with their ground state (32 atoms, 16 k-points, further k-points of its own for the field's response, spin-polarised): 6.2 min on 16 vCPUs (AMD EPYC).", "phonopy, phonon spectrum and thermal properties from given force constants (16 atoms): 4 s on 4 vCPUs (AMD EPYC).", "phonopy, phonon density of states from given force constants (16 atoms): 3 s on 4 vCPUs (AMD EPYC).", "phonopy, phonon dispersion from given force constants (16 atoms): 2 s on 4 vCPUs (AMD EPYC).", "Together these used 45 vCPU-hours."]}}